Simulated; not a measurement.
{"formula": "Mg3HgSe4", "space_group": "Pmn2_1", "property": "point defect", "of": {"defect": "Mg vacancy", "site": ["Mg", "4b", 0.2496, 0.3337, 0.4996]}, "method": {"name": "r²SCAN+rVV10 supercell at one k-point, searched from several starting structures in PBEsol, corrected for its size, and set against HSE06's band edges", "program": "VASP 6.6.1, with our DFT code for the band edges and the permittivity, and pydefect 0.10.1 for the correction", "known_error": "This sort of defect wasn't checked systematically, but donors' levels deeper than 0.1 eV were 0.4 eV from measured ones on average, and anion vacancies' 0.6 eV; formation energies were 0.5 eV off for Schottky and Frenkel pairs, nearly all in halides, and a like calculation of neutral oxygen vacancies was 0.8 eV off."}, "notes": ["Charges from +4 to −2 were calculated, in a supercell of 48 atoms whose images lie 10.1 Å apart. There, at one mean-value k-point, away from Γ, VASP relaxed 53 defect structures with PBEsol, and then, with r²SCAN+rVV10, the best at each charge that the defect held. A relaxation stops, often at its first step in the second functional, once it is predicted to gain under 4 meV more in the first or 8 meV in the second, and that gain is counted. One that runs out of steps may have up to 50 meV left. The size correction (after Kumagai and Oba) uses a static permittivity of 8.5 to 9.2 by axis. Of two sites it is on the one that is lowest at a charge of −2, by 0.01 eV in PBEsol. Its other charges were started only there, and on another site its levels may differ.", "The remaining notes are on the crystal's structure and ground state.", "The gap in r²SCAN+rVV10 is typically 20 to 30% too narrow, by our tests."], "caution": "Some of these results are doubtful; see the notes after them.", "values": {"stable_charges": null, "transition_levels": null, "formation_energy_with_fermi_level_at_valence_band_top_eV": null, "formation_energy_with_fermi_level_in_mid_gap_eV": null}, "structure": {"cell": {"a": 8.466, "b": 7.33, "c": 6.896}, "sites": [["Mg", "2a", 0, 0.1674, 0], ["Mg", "4b", 0.2496, 0.3337, 0.4996], ["Hg", "2a", 0, 0.833, 0.5028], ["Se", "2a", 0, 0.1767, 0.372], ["Se", "2a", 0, 0.8342, 0.8905], ["Se", "4b", 0.2425, 0.3378, 0.8718]], "relaxed_in": "r²SCAN+rVV10", "starting_structure": "a calculated one from the Alexandria database"}, "ground_state": {"method": "r²SCAN+rVV10", "program": "our DFT code", "energy_above_hull_meV_per_atom": 30, "magnetic_order": "none"}, "notes_on_the_results": {"notes": ["The band edges are HSE06's, by our DFT code, 2.6 eV apart. Aligned by the mean electrostatic potential, HSE06's valence-band top lies 0.31 eV below r²SCAN+rVV10's, and its conduction-band bottom 0.17 eV above r²SCAN+rVV10's, whose gap is 2.09 eV with the supercell's settings. These values leave out spin–orbit coupling, which narrows the ground state's gap by 0.10 eV. Unless it is said below, a deep level stays put while those edges move, so its depth changes by that edge's shift.", "The defect's levels aren't settled, since at a charge of +2 the whole cell rearranged. Started from the same rearrangement, the perfect supercell gains nothing that matters in PBEsol, so the rearrangement is the defect's own, and reaches too far for this cell.", "The study goes on without counting those runs of the defect, so none of the numbers below is settled. As the Fermi level rises through the gap, the defect's charge goes from +3 to +2, then 0, then −1, then −2. (+3/+2) lies 0.10 eV above the valence-band top and 2.47 eV below the conduction-band bottom. (+2/0) lies 0.70 eV above the valence-band top and 1.87 eV below the conduction-band bottom. It takes more than one electron at once (negative U), and there the charge +1 lies 0.20 eV higher. (0/−1) isn't settled: it comes out 0.72 eV above the valence-band top and 1.85 eV below the conduction-band bottom, but would move towards the trapped hole's level by as much as that one is too deep. The crossing (0/−2) doesn't depend on that, and lies 1.10 eV above the valence-band top. (−1/−2) lies 1.47 eV above the valence-band top and 1.10 eV below the conduction-band bottom: its hole traps itself on a single Se (one with 1 Hg and 2 Mg neighbours). That comes from the closed shell's own orbital, counted from the band edge, which avoids the self-interaction that spreads such a carrier. This level moves with that edge, so HSE06's shift is no part of its depth.", "At a charge of −2, its 4 nearest Se (at first 2.56 Å away) move about 0.15 Å inwards. At a charge of 0, its 4 nearest Se (at first 2.56 Å away) move by 0.1 to 0.5 Å inwards, and two Se have formed a bond of 2.41 Å. At a charge of +2, one Se atom nearby moves 3.2 Å, into the empty site, and then has 3 Se at 2.53 to 2.61 Å. At a charge of +3, with one unpaired electron and 87% of the atoms' spin on four Se, one Se atom nearby moves 2.8 Å, into the empty site, and then has 3 Se at 2.48 to 2.53 Å. At a charge of −1 the defect has the trapped hole. 75% of its orbital is on one Se. The Se's 2 bonds to Mg, of 2.52 Å, lengthen by 0.08 Å, and its bond to Hg, of 2.57 Å, lengthens by 0.17 Å. The Se moves 0.46 Å relative to those neighbours.", "Formation energy, not settled: 1.81 eV with the Fermi level in mid-gap (0.86 eV at the valence-band top and −0.58 eV at the conduction-band bottom), under the conditions of growth that favour the defect most, with a chemical potential, counted from the element at 0 K, of −2.88 eV for Mg, in equilibrium with solid MgSe from the Materials Project and solid MgSe₂ from the Materials Project. Under the conditions that favour it least, it costs 0.44 eV more. Where the energy is below zero, the defect would form until it had moved the Fermi level. These energies put the crystal 30 meV per atom above its competing phases of other formulas, which is within the functional's error, so it is taken as level with them, which narrows the chemical potentials' range or fixes them.", "At a charge of −1 the defect can capture an electron from the conduction-band bottom, which frees 1.10 eV. Its luminescence isn't settled, since its levels aren't, so these numbers are only for information. The atoms then move, by 8.4 amu^½ Å in mass-weighted distance, and give 0.64 eV to phonons, so the emission peaks at 0.46 eV. Of that relaxation, 0.16 eV is the correction for the cell's size, mostly for the ions' polarisation beyond it. The motion and its forces are only those within the cell. By the forces that set off that motion, the phonons' mean energy is 22 meV, and so the Huang–Rhys factor is 29. That makes the band 0.28 eV wide at half its height in the cold, and 0.44 eV at 300 K. The two states' parabolas cross 0.08 eV up, which is the classical barrier to capture without light. Any error in HSE06's gap passes into these energies.", "At a charge of +4, +2 and 0 at least one starting structure didn't settle, or rearranged the whole cell, and is left out. At a charge of 0 or above, the vacancy's holes can bond the anions around it in many ways. So further starting structures brought those anions together, or moved one towards the empty site. The most promising new structures, if any, were also relaxed in r²SCAN+rVV10, and count where it finds them clearly lower. A still lower one isn't ruled out. That near the valence-band top, and at so high a charge, (+3/+2) may not lie in the gap at all, given the error of the correction for the cell's size.", "These further numbers aren't settled. Another state at a charge of +2 isn't counted, since the whole cell rearranged. If it is counted, then by r²SCAN+rVV10's own states, at +4, +3, +2, +1, 0, −1 and −2, without the trapped one, (+2/0) lies 0.87 eV above the valence-band top.", "At a charge of +2 and +3 it has in effect become Se on Mg's site beside a vacancy of Se. No barrier to that change was calculated, so a plain vacancy may persist, with other levels. Only the nearest neighbours are listed, so longer bonds may be left out."]}, "run_times": {"this_property": ["Our DFT code, r²SCAN single point, 2 runs (16 atoms): 12 s (24 k-points) and 42 s (96 k-points) on 4 vCPUs (AMD EPYC).", "Our DFT code, r²SCAN single point with band energies (16 atoms, 24 k-points, bands at 54 k-points): 20 s on 16 vCPUs (AMD EPYC).", "Our DFT code, r²SCAN single point with band energies, 2 runs (16 atoms): 24 s (24 k-points, bands at 9 k-points) and 34 s (54 k-points, bands at 4 k-points) on 4 vCPUs (AMD EPYC).", "Our DFT code, HSE06 single point with band energies (16 atoms, 36 k-points, bands at 1 k-point): 3.1 min on 16 vCPUs (AMD EPYC).", "Our DFT code, r²SCAN DFPT Γ-point phonons, permittivity and Born charges with their ground state (16 atoms, 36 k-points, further k-points of its own for the field's response): 2.1 min on 16 vCPUs (AMD EPYC).", "pydefect, finite-size charge corrections, 51 runs: 2 to 4 s each on 4 vCPUs, summing to 2.0 min.", "Its runs, timed or not, include those on the perfect crystal, and any on an element, but not those behind its hull of competing phases."]}}